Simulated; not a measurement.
{"stack_from_the_bottom_up": "Mo(110) | 7 atomic planes of N-terminated TiN(111) | Cu(111)", "subject": "The electrical resistance and the adhesion of a thin crystalline layer between two conductors, as at the floor of a via in a chip's wiring.", "series": ["Mo(110) | 7 atomic planes of N-terminated TiN(111) | another conductor (what changes is that conductor, and with it the match of the lattices)", "Cu(111) | 7 atomic planes of N-terminated TiN(111) | another conductor (what changes is that conductor, and with it the match of the lattices)", "Films of N-terminated TiN(111) between Mo(110) and Cu(111) (what changes is the film's thickness)", "Liners between Mo(110) and Cu(111) (what changes is the liner, which is one sheet, a film of about 1 nm, or a few such films)"], "method": {"structure": "Plane-wave PAW r²SCAN in our DFT code, at 0 K, with a smooth cutoff centred on 510 eV and no spin–orbit coupling. The slab has 172 atoms and 69 Å², with vacuum beyond it and a dipole correction. Its crystals share one plane lattice, at which each bulk was relaxed along the normal. Each lead's outer planes keep that bulk's spacing, and the upper ones move as one block. The rest was relaxed with 12 k-points in the plane and 0.2 eV of Gaussian smearing, without spin.", "search": "The learned potentials PET-MAD-XS and PET-MAD proposed forms, in 540 relaxations and short anneals. Those varied each crystal's translation and twin, and the number of each lead's atoms at its face (by whole formula units), which come from or go to its bulk. 2 of 2 independent searches ended within 0.01 J/m² of PET-MAD's lowest. r²SCAN relaxed 7 forms, and the lowest that kept both leads' crystals whole is given. The faces, their terminations and orientation, and the repeat were chosen, and not searched. The interfaces were kept sharp, so mixing and reaction weren't tried.", "resistance": "Landauer transmission at zero bias between two semi-infinite perfect crystals, from plane-wave PAW DFT in our DFT code, in r²SCAN, PBEsol and LAK (the meta-GGA of Lebeda, Aschebrock and Kümmel), all on one structure. The junction's potential comes from a slab of 282 atoms, with about 15 Å or more of each crystal, k-points that span 38 Å or more, a Gaussian smearing of 0.1 eV and no search for lower electronic states. Each crystal's potential comes from a bulk run of its own. The plane waves fade out smoothly around 510 eV in r²SCAN, 480 eV in PBEsol and 570 eV in LAK. The conductance per area, G, is averaged over the electrons' energies at 300 K, with the atoms at rest, and is summed over 74 inequivalent k-points in r²SCAN, on a fixed mesh of 18×8. With G₁ and G₂ the perfect crystals' ballistic conductances, the specific resistance is 1/G − (1/G₁ + 1/G₂)/2, a formula that takes the arriving electrons' directions to be randomised. 1 fΩ m² is 10⁻¹⁵ Ω m².", "adhesion": "The work of adhesion parts two materials. A bare lead is left with a perfect, pure face, for which any atoms come from or go to its bulk, and a film stays on its other side. Each half keeps the stack's plane lattice, and was shaken and relaxed by r²SCAN, with no search for reconstructions. The energies are single points with 26 k-points and 0.15 eV of smearing, extrapolated to none, each with a search for lower electronic states, which tries other magnetic orders in r²SCAN only. PBEsol and RPBE use r²SCAN's structures, scaled evenly to their own mean volume of the two leads."}, "checks_and_errors": {"resistance": "This method missed its lab check. On sharp joins of 27 pairs of elemental metals, the main method differed from the resistances measured in cold, mostly sputtered multilayers by a factor of 1.8 on average, with 16 too high, and several off by over threefold. A magnet counted by a quarter of the sum of its two spins' resistances. Without the 4 pairs that mix most in those samples the mean factor was 1.6. Where two pairs' measurements differ by over 75%, it ordered them rightly 83% of the time. Through a layer of h-BN it was many orders of magnitude under the one measurement, whose transferred sheet may not have been in clean contact. We found no usable measurement for a conducting liner, a residue or a compound's join. As a second code, SIESTA with TBtrans repeated 88 of our smaller junctions in PBEsol, on the same structures and by the same formula. Of those, 53 had a liner or residue, and 81 were drawn at random. It gave no result on 2 more. It hadn't finished 2 more. Our DFT code's whole resistance differed from SIESTA's by a median 1.9%, and by at most 17%.", "adhesion": "Works of adhesion missed our lab check, on 12 similar pairs, nearly all with Cu. Clean cells at 0 K differed from the measurements, most of which were made hot, by 99% of their size on average (10 too high).", "our_tests_of_these_stacks": "In 12 stacks, longer leads with refined k-points moved the resistance by under 4%, but by 9% through graphene. In eight, denser k-points moved the work by under 1%. Relaxing 4 Å more of each lead moved the work by up to 3%, and the resistance by up to 4% in six joins and by 5, 9 and 21% through three crystalline films. In 11 such stacks drawn at random, a search of twice the effort from another seed found a form over 0.01 J/m² lower once, by 0.08 J/m². The match matters more: Mo(001) | TiN(001) | Mo(001) had about three times the resistance and twice the adhesion with Mo[100] along TiN[110], atom for atom, as with their cube axes aligned, at 8:9 cells.", "limits": "The film has no vacancies or grain boundaries, and its atoms are at rest, so it lacks a real film's own resistivity, and its resistance needn't rise with its thickness. A real liner is often amorphous, off its formula or oxidised. A small repeat has no widely spaced misfit dislocations, and fixes the crystals' orientation and strain."}, "layers_in_r²SCAN": {"lower Mo": {"crystal": "bcc", "surface_cells": 10, "principal_strains_in_the_plane_percent": [-0.2, -1.9], "strain_along_the_normal_percent": 1.0}, "TiN": {"crystal": "rock salt", "surface_cells": 9, "principal_strains_in_the_plane_percent": [-0.6, -0.9], "height_from_its_lowest_atom_to_its_highest_A": 7.27, "mean_and_largest_distance_of_an_atom_from_its_crystal's_site_A": [0.06, 0.17], "least_angle_between_its_closest_rows_of_metal_atoms_and_those_of_the_crystal_below_deg": 0}, "upper Cu": {"crystal": "fcc", "surface_cells": 12, "principal_strains_in_the_plane_percent": [1.9, 1.5], "strain_along_the_normal_percent": -1.2, "least_angle_between_its_closest_rows_of_metal_atoms_and_those_of_the_crystal_below_deg": 29}, "atoms_added_to_the_lower_and_the_upper_lead's_perfect_face": [-1, 0]}, "resistance": {"by_method": {"r²SCAN": {"specific_resistance_fOhm_m2": 5.38, "conductance_per_fOhm_m2": 0.1598, "perfect_crystal's_ballistic_conductance_per_fOhm_m2": {"lower Mo": 1.17, "upper Cu": 1.11}, "percent_of_channels_reflected": {"lower Mo": 86.4, "upper Cu": 85.6}, "percent_that_must_reflect_for_want_of_a_channel_at_the_same_wavevector_of_this_cell": {"lower Mo": 10.0, "upper Cu": 6.0}, "change_in_the_resistance_on_every_other_k_point_percent": -1.1}, "PBEsol": {"specific_resistance_fOhm_m2": 4.75, "conductance_per_fOhm_m2": 0.1784, "perfect_crystal's_ballistic_conductance_per_fOhm_m2": {"lower Mo": 1.22, "upper Cu": 1.11}, "percent_of_channels_reflected": {"lower Mo": 85.3, "upper Cu": 84.0}, "percent_that_must_reflect_for_want_of_a_channel_at_the_same_wavevector_of_this_cell": {"lower Mo": 12.0, "upper Cu": 4.0}, "change_in_the_resistance_on_every_other_k_point_percent": 0.2}, "LAK": {"specific_resistance_fOhm_m2": 5.82, "conductance_per_fOhm_m2": 0.149, "perfect_crystal's_ballistic_conductance_per_fOhm_m2": {"lower Mo": 1.13, "upper Cu": 1.11}, "percent_of_channels_reflected": {"lower Mo": 86.8, "upper Cu": 86.6}, "percent_that_must_reflect_for_want_of_a_channel_at_the_same_wavevector_of_this_cell": {"lower Mo": 9.0, "upper Cu": 8.0}, "change_in_the_resistance_on_every_other_k_point_percent": -1.3}}, "range_across_methods_as_percent_of_their_mean": 20.1, "what_it_adds_to_a_via_of_10_by_10_nm_in_r²SCAN_ohm": 53.8}, "adhesion": {"lower Mo | TiN": {"work_of_adhesion_J_m2": {"r²SCAN": 4.87, "PBEsol": 5.81, "RPBE": 3.94}, "work_functions_of_the_parted_faces_in_r²SCAN_eV": {"lower half": 4.62, "upper half": 6.88}}, "TiN | upper Cu": {"work_of_adhesion_J_m2": {"r²SCAN": 2.06, "PBEsol": 2.36, "RPBE": 1.12}, "work_functions_of_the_parted_faces_in_r²SCAN_eV": {"lower half": 7.0, "upper half": 4.77}}}, "other_low_forms": [{"r²SCAN_energy_over_the_given_form_J_m2": 0.018, "r²SCAN_specific_resistance_fOhm_m2": 5.31}], "with_copper_for_comparison": {"Cu(111) | 7 atomic planes of N-terminated TiN(111) | Cu(111)": {"specific_resistance_fOhm_m2": {"r²SCAN": 2.62, "PBEsol": 2.2, "LAK": 2.89}, "work_of_adhesion_J_m2": {"r²SCAN": 1.85, "PBEsol": 2.19, "RPBE": 0.94}}}, "bonds_and_charges_in_r²SCAN": {"lower Mo | TiN": {"spacing_of_the_two_first_layers_A": 1.26, "their_ranges_of_heights_A": [0.05, 0.05], "pairs_of_the_two_materials": {"Mo-N": {"shortest_A": 2.08, "within_2.59_A": {"per_nm2": 39.3, "mean_A": 2.13}}, "Mo-Ti": {"shortest_A": 2.97, "within_3.48_A": {"per_nm2": 39.3, "mean_A": 3.05}}}, "atoms_at_the_interface": {"lower Mo": {"Mo": {"atoms": 9, "mean_bader_charge_e": 0.75}}, "TiN": {"N": {"atoms": 9, "mean_bader_charge_e": -1.66}}}}, "TiN | upper Cu": {"spacing_of_the_two_first_layers_A": 1.76, "their_ranges_of_heights_A": [0.04, 0.1], "pairs_of_the_two_materials": {"N-Cu": {"shortest_A": 1.94, "within_2.44_A": {"per_nm2": 21.8, "mean_A": 2.11}}, "Ti-Cu": {"shortest_A": 2.79, "within_3.32_A": {"per_nm2": 30.6, "mean_A": 3.05}}}, "atoms_at_the_interface": {"TiN": {"N": {"atoms": 9, "mean_bader_charge_e": -1.5}}, "upper Cu": {"Cu": {"atoms": 12, "mean_bader_charge_e": 0.25}}}}, "the leads' deeper relaxed planes": {"lower Mo": {"Mo": {"atoms": 20, "mean_bader_charge_e": 0.02}}, "upper Cu": {"Cu": {"atoms": 24, "mean_bader_charge_e": 0.01}}}, "net_bader_charge_e_per_nm2": {"lower Mo": 10.0, "TiN": -14.5, "upper Cu": 4.5}}, "structure": {"about": "The relaxed slab. Its first 20 atoms and its next 24 are perfect crystal, which the lower and the upper lead continue.", "cell_A": [[5.1481, 0.0, 0.0], [-2.5345, 13.3519, 0.0], [0.0, 0.0, 41.0]], "atoms_A": [["Mo", -2.028, 10.682, 8.75], ["Mo", 0.293, 12.017, 8.75], ["Mo", 0.0, 0.0, 8.75], ["Mo", 2.321, 1.335, 8.75], ["Mo", -0.507, 2.67, 8.75], ["Mo", 1.814, 4.006, 8.75], ["Mo", -1.014, 5.341, 8.75], ["Mo", 1.307, 6.676, 8.75], ["Mo", -1.521, 8.011, 8.75], ["Mo", 0.8, 9.346, 8.75], ["Mo", -0.614, 10.014, 6.5], ["Mo", 1.707, 11.349, 6.5], ["Mo", -1.121, 12.684, 6.5], ["Mo", 3.734, 0.668, 6.5], ["Mo", 0.907, 2.003, 6.5], ["Mo", 3.227, 3.338, 6.5], ["Mo", 0.4, 4.673, 6.5], ["Mo", 2.721, 6.008, 6.5], ["Mo", -0.107, 7.344, 6.5], ["Mo", 2.214, 8.679, 6.5], ["Cu", 3.494, 5.203, 31.908], ["Cu", 0.92, 5.203, 31.908], ["Cu", -0.36, 7.428, 31.908], ["Cu", 2.214, 7.428, 31.908], ["Cu", 0.933, 9.654, 31.908], ["Cu", -1.641, 9.654, 31.908], ["Cu", 2.227, 11.879, 31.908], ["Cu", -0.347, 11.879, 31.908], ["Cu", 0.907, 0.752, 31.908], ["Cu", 3.481, 0.752, 31.908], ["Cu", 2.201, 2.978, 31.908], ["Cu", -0.373, 2.978, 31.908], ["Cu", -0.367, 5.943, 33.946], ["Cu", 2.207, 5.943, 33.946], ["Cu", 0.926, 8.169, 33.946], ["Cu", 3.5, 8.169, 33.946], ["Cu", 2.22, 10.394, 33.946], ["Cu", -0.354, 10.394, 33.946], ["Cu", -1.635, 12.619, 33.946], ["Cu", 0.939, 12.619, 33.946], ["Cu", 2.194, 1.493, 33.946], ["Cu", 4.768, 1.493, 33.946], ["Cu", 3.487, 3.718, 33.946], ["Cu", 0.913, 3.718, 33.946], ["Mo", 3.573, 0.702, 15.541], ["Mo", 0.924, 2.164, 15.555], ["Mo", 3.432, 3.625, 15.56], ["Mo", 0.818, 5.095, 15.558], ["Mo", 3.397, 6.579, 15.58], ["Mo", 0.862, 8.079, 15.585], ["Mo", -1.64, 9.602, 15.576], ["Mo", 1.038, 11.109, 15.571], ["Mo", 0.208, 12.024, 13.226], ["Mo", 5.068, 0.009, 13.258], ["Mo", 2.278, 1.348, 13.277], ["Mo", -0.497, 2.69, 13.272], ["Mo", 1.869, 4.016, 13.252], ["Mo", -0.927, 5.339, 13.231], ["Mo", 1.403, 6.669, 13.226], ["Mo", -1.447, 8.007, 13.236], ["Mo", 0.809, 9.351, 13.217], ["Mo", 3.066, 10.696, 13.196], ["Mo", 1.694, 11.368, 10.981], ["Mo", -1.143, 12.702, 10.987], ["Mo", 3.713, 0.674, 11.0], ["Mo", 0.895, 2.0, 11.005], ["Mo", 3.226, 3.327, 11.002], ["Mo", 0.409, 4.661, 10.996], ["Mo", 2.734, 5.997, 10.994], ["Mo", -0.094, 7.338, 10.989], ["Mo", 2.226, 8.678, 10.979], ["Mo", -0.609, 10.022, 10.98], ["N", -0.82, 8.031, 16.829], ["N", 1.815, 9.513, 16.813], ["N", -0.706, 11.023, 16.797], ["N", 1.898, 12.545, 16.802], ["N", 1.836, 0.682, 16.824], ["N", 4.359, 2.156, 16.841], ["N", 1.742, 3.633, 16.846], ["N", -0.848, 5.089, 16.849], ["N", 1.722, 6.546, 16.843], ["Ti", 0.053, 6.579, 18.097], ["Ti", 2.647, 8.033, 18.086], ["Ti", 0.113, 9.531, 18.067], ["Ti", 2.69, 11.032, 18.06], ["Ti", 0.122, 12.506, 18.063], ["Ti", 0.098, 0.652, 18.082], ["Ti", 2.64, 2.152, 18.099], ["Ti", 0.056, 3.608, 18.105], ["Ti", 2.638, 5.094, 18.104], ["N", 0.934, 8.059, 19.27], ["N", -1.622, 9.542, 19.261], ["N", 0.968, 11.027, 19.249], ["N", -1.599, 12.511, 19.253], ["N", 3.507, 0.646, 19.267], ["N", 0.925, 2.132, 19.276], ["N", 3.494, 3.614, 19.287], ["N", 0.916, 5.095, 19.292], ["N", 3.495, 6.576, 19.283], ["Ti", 1.797, 6.607, 20.517], ["Ti", -0.766, 8.039, 20.509], ["Ti", 1.776, 9.549, 20.5], ["Ti", -0.741, 11.06, 20.496], ["Ti", 1.839, 12.491, 20.497], ["Ti", 1.757, 0.645, 20.504], ["Ti", 4.374, 2.152, 20.513], ["Ti", 1.793, 3.581, 20.519], ["Ti", -0.83, 5.094, 20.519], ["N", 2.647, 8.055, 21.733], ["N", 0.1, 9.549, 21.723], ["N", 2.67, 11.038, 21.716], ["N", 0.101, 12.501, 21.721], ["N", 0.078, 0.642, 21.726], ["N", 2.637, 2.136, 21.734], ["N", 0.06, 3.602, 21.743], ["N", 2.651, 5.097, 21.744], ["N", 0.066, 6.589, 21.738], ["Ti", 3.51, 6.581, 23.126], ["Ti", 0.943, 8.065, 23.12], ["Ti", -1.629, 9.548, 22.957], ["Ti", 0.946, 11.03, 23.111], ["Ti", -1.621, 12.512, 23.11], ["Ti", 3.491, 0.643, 22.958], ["Ti", 0.92, 2.126, 23.123], ["Ti", 3.501, 3.611, 23.128], ["Ti", 0.932, 5.097, 22.969], ["N", -0.789, 8.095, 24.029], ["N", 1.839, 9.553, 24.035], ["N", -0.784, 10.998, 24.052], ["N", 1.804, 12.537, 24.022], ["N", 1.813, 0.642, 24.038], ["N", 4.334, 2.09, 24.063], ["N", 1.77, 3.636, 24.034], ["N", -0.753, 5.098, 24.046], ["N", 1.77, 6.549, 24.063], ["Cu", -0.378, 2.901, 25.814], ["Cu", 2.18, 3.069, 25.843], ["Cu", 0.955, 5.231, 25.751], ["Cu", 3.626, 5.194, 25.836], ["Cu", 2.208, 7.351, 25.815], ["Cu", -0.381, 7.521, 25.839], ["Cu", -1.605, 9.681, 25.741], ["Cu", 1.066, 9.645, 25.827], ["Cu", -0.353, 11.801, 25.808], ["Cu", 2.206, 11.971, 25.835], ["Cu", 3.517, 0.781, 25.741], ["Cu", 1.04, 0.742, 25.829], ["Cu", 0.903, 3.74, 27.825], ["Cu", 3.517, 3.72, 27.845], ["Cu", 2.248, 5.917, 27.825], ["Cu", -0.319, 5.98, 27.832], ["Cu", 3.49, 8.191, 27.822], ["Cu", 0.956, 8.172, 27.843], ["Cu", -0.313, 10.367, 27.819], ["Cu", 2.268, 10.429, 27.827], ["Cu", 0.929, 12.641, 27.819], ["Cu", -1.605, 12.62, 27.841], ["Cu", 4.809, 1.465, 27.821], ["Cu", 2.242, 1.527, 27.829], ["Cu", 2.214, 4.46, 29.877], ["Cu", -0.358, 4.473, 29.879], ["Cu", 3.512, 6.693, 29.871], ["Cu", 0.946, 6.689, 29.878], ["Cu", -0.347, 8.911, 29.875], ["Cu", 2.23, 8.924, 29.878], ["Cu", 0.951, 11.143, 29.868], ["Cu", -1.615, 11.138, 29.876], ["Cu", 4.775, 0.009, 29.874], ["Cu", 2.204, 0.021, 29.877], ["Cu", 0.924, 2.241, 29.87], ["Cu", 3.507, 2.236, 29.877], ["Mo", -1.484, 12.584, 15.539]]}, "run_times": ["r²SCAN relaxation of a bulk crystal, in our DFT code, 3 runs (1 to 2 atoms): 4 to 5 s each on 8 vCPUs (AMD EPYC).", "r²SCAN relaxation of the bulk crystals on their common plane lattice, in our DFT code (2 atoms): 109 s on 16 vCPUs (Intel Xeon 6975P-C).", "search for the stack's forms with the learned potentials PET-MAD-XS and PET-MAD, 2 runs (172 atoms): 1,347 to 1,382 s each on 16 vCPUs (AMD EPYC).", "r²SCAN relaxation of the stack, in our DFT code, 7 runs (170 to 172 atoms): 571 to 8,394 s each on 32 vCPUs (AMD EPYC, AMD EPYC 9755, Intel Xeon).", "r²SCAN single point of a strained bulk crystal, in our DFT code, 2 runs (1 atoms): 48 to 68 s each on 16 vCPUs (AMD EPYC 9755, Intel Xeon).", "r²SCAN single point, in our DFT code, in which at least one calculation stopped for want of memory: 2,422 s on 32 vCPUs (Intel Xeon).", "r²SCAN single point, in our DFT code, 3 runs (112 to 172 atoms): 64 to 108 s each on one H100.", "r²SCAN relaxation of one of the parted halves, in our DFT code, 2 runs (50 to 60 atoms): 111 to 162 s each on 16 vCPUs (Intel Xeon).", "r²SCAN single point, in our DFT code, 2 runs (50 to 60 atoms): 738 to 1,322 s each on 16 vCPUs (AMD EPYC, Intel Xeon).", "PBEsol relaxation of a bulk crystal, in our DFT code, 2 runs (1 atoms): 5 to 6 s each on 8 vCPUs (AMD EPYC).", "PBEsol single point, in our DFT code, 2 runs (50 to 60 atoms): 292 to 632 s each on 16 vCPUs (AMD EPYC, Intel Xeon).", "RPBE relaxation of a bulk crystal, in our DFT code, 2 runs (1 atoms): 5 to 6 s each on 8 vCPUs (AMD EPYC).", "RPBE single point, in our DFT code, 2 runs (50 to 60 atoms): 460 to 1,405 s each on 16 vCPUs (Intel Xeon).", "r²SCAN relaxation of one of the parted halves, in our DFT code (123 atoms): 32 s on one H100.", "r²SCAN single point, in our DFT code (123 atoms): 1,858 s on 32 vCPUs (Intel Xeon).", "PBEsol single point, in our DFT code, 2 runs (112 to 123 atoms): 381 to 501 s each on 32 vCPUs (AMD EPYC).", "RPBE single point, in our DFT code, 2 runs (112 to 123 atoms): 490 to 810 s each on 32 vCPUs (AMD EPYC, Intel Xeon).", "PBEsol single point, in our DFT code, in which at least one calculation stopped for want of memory: 565 s on 32 vCPUs (AMD EPYC).", "PBEsol single point, in our DFT code (172 atoms): 57 s on one H100.", "RPBE single point, in our DFT code, in which at least one calculation stopped for want of memory: 374 s on 32 vCPUs (AMD EPYC).", "RPBE single point, in our DFT code (172 atoms): 61 s on one H100.", "PBEsol single point of a strained bulk crystal, in our DFT code (1 atoms): 35 s on 16 vCPUs (Intel Xeon).", "RPBE single point of a strained bulk crystal, in our DFT code (1 atoms): 36 s on 16 vCPUs (Intel Xeon).", "r²SCAN relaxation of one of the parted halves, in our DFT code (112 atoms): 348 s on 32 vCPUs (AMD EPYC 9755).", "r²SCAN transmission in our DFT code (282 atoms): 155 s on one H100.", "PBEsol transmission in our DFT code (282 atoms): 141 s on one H100.", "LAK transmission in our DFT code (282 atoms): 195 s on one H100.", "r²SCAN transmission in our DFT code, in which at least one calculation stopped for want of memory (282 atoms): 843 s on 32 vCPUs (AMD EPYC).", "r²SCAN transmission in our DFT code (282 atoms): 3,151 s on 32 vCPUs (Intel Xeon)."]}